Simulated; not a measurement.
{"formula": "Zr2Rh2Zn", "space_group": "Immm", "property": "plasma frequency and Fermi velocity", "method": {"name": "r²SCAN", "program": "The DFT code and BoltzTraP2 26.3.1", "known_error": "In our tests on 28 metals, its plasma frequencies missed the measured ones by 13% in the median and were mostly too high, most of all in the magnets Fe and FeSn, at 1.7 and 2.6 times the measured."}, "notes": ["BoltzTraP2 interpolated the bands from 1106 irreducible k-points. The sums over the Fermi surface are at 300 K, without spin–orbit coupling. The plasma frequency is Drude's, unscreened. All electrons are taken to have one mean free path λ, which isn't calculated. Correlations that make electrons heavier are left out."], "structure": {"cell": {"a": 4.219, "b": 5.56, "c": 7.498}, "sites": [["Zr", "4i", 0, 0, 0.2991], ["Rh", "4g", 0, 0.263, 0], ["Zn", "2b", 0, 0.5, 0.5]], "relaxed_in": "r²SCAN", "starting_structure": "a calculated one from the Alexandria database"}, "values": {"plasma_frequency_eV": 4.18, "rms_fermi_velocity_1e5_m_per_s": 3.7, "resistivity_times_mean_free_path_1e-16_ohm_m2": 12.1, "lowest_plasma_frequency_eV": 3.45, "highest_plasma_frequency_eV": 4.95, "resistivity_times_mean_free_path_along_best_axis_1e-16_ohm_m2": 9.42, "resistivity_times_mean_free_path_along_worst_axis_1e-16_ohm_m2": 15.7}, "ground_state": {"method": "r²SCAN", "program": "dft", "energy_above_hull_meV_per_atom": 74, "magnetic_order": "none"}, "notes_on_the_results": {"notes": ["The plasma frequency is 4.95 eV along a, 4.00 along c and 3.45 along b, with a root mean square of 4.18. On their own k-mesh, these sums have 0.86 states per eV and atom at the Fermi level.", "The resistivity times λ is 9.42 × 10⁻¹⁶ Ω m² along a, 12.8 along c and 15.7 along b, with a harmonic mean of 12.1."]}, "run_times": {"this_property": ["r²SCAN single point with band energies, 4 runs (5 atoms, 576 k-points): from 21 s to 28 s (both of those: bands at 320 k-points) on 4 vCPUs, summing to 98 s.", "r²SCAN single point with band energies (5 atoms, 576 k-points, bands at 1,106 k-points): 13 s on 16 vCPUs (AMD EPYC).", "BoltzTraP2, band interpolation and Boltzmann transport, 3 runs (5 atoms, 4 bands): from 4 s (163 irreducible k-points) to 8 s (1,106 irreducible k-points) on 4 vCPUs (Intel Xeon), summing to 17 s.", "Together these used 11 vCPU-minutes."]}}